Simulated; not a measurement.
{"material": "amorphous Mg₀.₉Hf₀.₁O₁.₁ on Ge", "family": "amorphous insulators on silicon, germanium and other cubic channels", "design": {"channel": "Ge", "host": "Mg", "guest": "Hf", "share": 0.1, "nitrogen": 0}, "what": "one periodic stack of amorphous Mg₀.₉Hf₀.₁O₁.₁ and Ge(001), with two interfaces", "formula": "Hf7Mg66Ge88O96", "method": "A stack is periodic, with two abrupt interfaces on Ge(001), and has no native oxide, interlayer, hydrogen or fixed charge. The insulator has just enough extra anions to take the electrons of the faces' cut bonds. The insulator was melted and quenched between the faces by the learned potential PET-MAD, with every mass set to 25 u, under restraints that keep the channel whole, its back bonds free of anions, the anions apart and the film unpolarised. Then r²SCAN relaxed it for up to about eight steps at one k-point, with the channel's inner planes held, and lined up the two sides by the potentials at their atoms. The insulator's edges are medians over 6 cells of the glass alone, which PET-MAD quenched and r²SCAN relaxed. They are from PBE0 with 1/ε∞ of exact exchange, in one snapshot of PET-MAD's zero-point and 300 K vibrations. The channel's edges are HSE06's at r²SCAN's lattice, with the valence edge raised as spin–orbit coupling raises r²SCAN's. The code is our DFT code, but for the channel's lattice and spin–orbit shift and the glass's ε∞, which are VASP's.", "check_against_measurements": {"summary": "This method failed its check, against internal photoemission from one group on 12 channels and photoemission from seven groups on silicon. Between channels, a change in the insulator's conduction edge over the channel's valence edge was 0.68 eV off (root mean square), where 0.5 was allowed and predicting no change gives 0.70. A change of insulator was 0.69 eV off for electrons, against 0.64, and 0.87 for holes, against 0.92. Without silica, both were about twice as far off as predicting no change. Against internal photoemission, the conduction edges of insulators other than silica lay 0.5 eV too low on silicon, on average, and 0.5 eV too high on germanium. Barriers for holes were 0.7 eV too high on average, and Al₂O₃'s and HfO₂'s on silicon 0.9 to 2.3 eV too high. Nine of the alloy channels weren't compared, SiGe among them. The channel's gap, which the barrier for electrons subtracts, is unchecked, as are the density, the permittivity and the bonds.", "properties": {}}, "caveats": ["The potential feels no long-range field, and it sets where the ions near the interface end up, and so the interface's dipole. Melting eight pairs again in r²SCAN moved their mean barriers by up to 0.7 eV, and the standard errors leave that out.", "A stack has a gap if r²SCAN gives it over 0.3 eV at its one k-point. The others are averaged in, and the mean is unsound if they are the majority.", "By our own rule, a cell is partly crystallised if its cations' strongest Bragg peak is over half a perfect crystal's. Glassy ones have 0.15 to 0.4 of it, and some lie between.", "The hybrid's gaps of these glasses can miss those of real films by about 2 eV either way. Silica's is 9.9 eV against a measured 8.9 (Afanas'ev and Stesmans, 2000)."], "this_stack": {"electron_barrier_ev": 2.586, "hole_barrier_ev": 2.648, "r2scan_gap_at_one_k_point_ev": 0.894}, "mean_of_all_stacks": {"electron_barrier_ev": 2.441, "hole_barrier_ev": 2.795, "percent_with_a_gap": 90.0}, "partly_crystallised": false, "strongest_bragg_peak_of_the_cations": 0.196, "mean_atom_of_the_channel_faces": {"bonds_to_insulator_anions": 2.062, "bonds_to_insulator_cations": 0.062, "bonds_along_the_face": 0.0, "share_with_under_four_bonds": 0.0}, "largest_force_left_ev_angstrom": 0.096, "quench_ps": 14.7, "structure_from_learned_potential": {"lattice_angstrom": [[11.361, 0.0, 0.0], [0.0, 11.361, 0.0], [0.0, 0.0, 31.793]], "sites_fractional": [["Ge", 0.0173, 0.0048, 0.4375], ["Ge", 0.2262, 0.2183, 0.4514], ["Ge", 0.9795, 0.4987, 0.4445], ["Ge", 0.2628, 0.7701, 0.449], ["Ge", 0.4758, 0.9854, 0.4534], ["Ge", 0.7782, 0.2822, 0.4429], ["Ge", 0.5286, 0.5311, 0.4526], ["Ge", 0.755, 0.7471, 0.4469], ["Ge", 0.129, 0.3759, 0.4074], ["Ge", 0.3741, 0.125, 0.4049], ["Ge", 0.1392, 0.8751, 0.397], ["Ge", 0.3792, 0.629, 0.407], ["Ge", 0.6242, 0.3854, 0.4041], ["Ge", 0.88, 0.1336, 0.3999], ["Ge", 0.6279, 0.886, 0.4072], ["Ge", 0.8761, 0.6312, 0.3977], ["Ge", 0.0074, 0.2566, 0.3575], ["Ge", 0.2573, 0.0057, 0.3556], ["Ge", 0.0057, 0.7532, 0.3561], ["Ge", 0.254, 0.5016, 0.3613], ["Ge", 0.5017, 0.2521, 0.3603], ["Ge", 0.751, 0.0048, 0.3589], ["Ge", 0.5034, 0.7541, 0.3605], ["Ge", 0.7484, 0.502, 0.3565], ["Ge", 0.125, 0.125, 0.3127], ["Ge", 0.375, 0.375, 0.3127], ["Ge", 0.125, 0.625, 0.3127], ["Ge", 0.375, 0.875, 0.3127], ["Ge", 0.625, 0.125, 0.3127], ["Ge", 0.875, 0.375, 0.3127], ["Ge", 0.625, 0.625, 0.3127], ["Ge", 0.875, 0.875, 0.3127], ["Ge", 0.0, 0.0, 0.268], ["Ge", 0.25, 0.25, 0.268], ["Ge", 0.0, 0.5, 0.268], ["Ge", 0.25, 0.75, 0.268], ["Ge", 0.5, 0.0, 0.268], ["Ge", 0.75, 0.25, 0.268], ["Ge", 0.5, 0.5, 0.268], ["Ge", 0.75, 0.75, 0.268], ["Ge", 0.125, 0.375, 0.2233], ["Ge", 0.375, 0.125, 0.2233], ["Ge", 0.125, 0.875, 0.2233], ["Ge", 0.375, 0.625, 0.2233], ["Ge", 0.625, 0.375, 0.2233], ["Ge", 0.875, 0.125, 0.2233], ["Ge", 0.625, 0.875, 0.2233], ["Ge", 0.875, 0.625, 0.2233], ["Ge", 0.0, 0.25, 0.1787], ["Ge", 0.25, 0.0, 0.1787], ["Ge", 0.0, 0.75, 0.1787], ["Ge", 0.25, 0.5, 0.1787], ["Ge", 0.5, 0.25, 0.1787], ["Ge", 0.75, 0.0, 0.1787], ["Ge", 0.5, 0.75, 0.1787], ["Ge", 0.75, 0.5, 0.1787], ["Ge", 0.125, 0.125, 0.134], ["Ge", 0.375, 0.375, 0.134], ["Ge", 0.125, 0.625, 0.134], ["Ge", 0.375, 0.875, 0.134], ["Ge", 0.625, 0.125, 0.134], ["Ge", 0.875, 0.375, 0.134], ["Ge", 0.625, 0.625, 0.134], ["Ge", 0.875, 0.875, 0.134], ["Ge", 0.0003, 0.0012, 0.0899], ["Ge", 0.2488, 0.2562, 0.0877], ["Ge", 0.9998, 0.5, 0.0914], ["Ge", 0.2565, 0.7549, 0.0856], ["Ge", 0.4912, 0.0035, 0.0893], ["Ge", 0.7448, 0.2604, 0.0875], ["Ge", 0.4996, 0.5002, 0.0871], ["Ge", 0.7471, 0.7555, 0.089], ["Ge", 0.1248, 0.3892, 0.0441], ["Ge", 0.38, 0.1367, 0.042], ["Ge", 0.1336, 0.8988, 0.0417], ["Ge", 0.3754, 0.6163, 0.0398], ["Ge", 0.6297, 0.391, 0.037], ["Ge", 0.8751, 0.13, 0.0482], ["Ge", 0.6083, 0.8736, 0.0454], ["Ge", 0.8811, 0.6285, 0.0485], ["Ge", 0.9943, 0.2553, 0.0028], ["Ge", 0.2233, 0.062, 0.9931], ["Ge", 0.0299, 0.7371, 0.0082], ["Ge", 0.2221, 0.5223, 0.9876], ["Ge", 0.523, 0.2385, 0.9942], ["Ge", 0.7274, 0.0199, 0.0101], ["Ge", 0.5233, 0.7261, 0.9944], ["Ge", 0.7522, 0.5417, 0.9948], ["O", 0.3752, 0.3256, 0.6651], ["O", 0.2527, 0.3424, 0.8878], ["Mg", 0.765, 0.5772, 0.8554], ["Mg", 0.6276, 0.1506, 0.5304], ["O", 0.9817, 0.9274, 0.4827], ["O", 0.3937, 0.173, 0.5914], ["O", 0.6443, 0.1323, 0.9787], ["O", 0.9894, 0.5761, 0.4924], ["O", 0.8696, 0.6735, 0.8884], ["O", 0.0612, 0.7162, 0.8003], ["Mg", 0.5312, 0.0764, 0.7714], ["O", 0.3861, 0.9808, 0.7704], ["Mg", 0.8542, 0.5939, 0.6134], ["Mg", 0.5103, 0.3227, 0.7904], ["Mg", 0.8811, 0.0574, 0.6824], ["O", 0.8434, 0.1754, 0.7271], ["Mg", 0.8687, 0.1832, 0.5317], ["Mg", 0.0748, 0.7557, 0.6909], ["O", 0.2674, 0.2347, 0.5039], ["O", 0.7365, 0.2165, 0.4891], ["O", 0.0267, 0.1281, 0.5475], ["O", 0.9116, 0.2979, 0.8016], ["Mg", 0.9758, 0.8765, 0.611], ["Mg", 0.0272, 0.9356, 0.7777], ["O", 0.4623, 0.3082, 0.8524], ["O", 0.1825, 0.4332, 0.5493], ["O", 0.0109, 0.0214, 0.6444], ["O", 0.0062, 0.4183, 0.8795], ["Mg", 0.8982, 0.8203, 0.8585], ["O", 0.4517, 0.7647, 0.9474], ["Mg", 0.1021, 0.9877, 0.5273], ["Mg", 0.3525, 0.1177, 0.5363], ["O", 0.0431, 0.6064, 0.7272], ["O", 0.2977, 0.4969, 0.7372], ["O", 0.9529, 0.7226, 0.6451], ["O", 0.8152, 0.1709, 0.6388], ["Mg", 0.4097, 0.0185, 0.6218], ["Mg", 0.5966, 0.4322, 0.5513], ["O", 0.3013, 0.7284, 0.8056], ["O", 0.6415, 0.668, 0.8317], ["O", 0.3949, 0.5576, 0.871], ["O", 0.0416, 0.8818, 0.8837], ["O", 0.2745, 0.9675, 0.5441], ["Mg", 0.4653, 0.5295, 0.7349], ["Mg", 0.7671, 0.1119, 0.7798], ["O", 0.5956, 0.8098, 0.5465], ["O", 0.4231, 0.2591, 0.951], ["Mg", 0.3956, 0.8191, 0.7458], ["O", 0.48, 0.8509, 0.6919], ["Mg", 0.8888, 0.4789, 0.5351], ["O", 0.6474, 0.2224, 0.8015], ["O", 0.633, 0.2774, 0.5708], ["O", 0.9033, 0.4471, 0.6431], ["O", 0.0572, 0.8404, 0.5593], ["O", 0.3433, 0.516, 0.9509], ["O", 0.5312, 0.031, 0.9105], ["Mg", 0.2181, 0.5056, 0.8619], ["O", 0.6463, 0.6382, 0.463], ["O", 0.3203, 0.0848, 0.8586], ["Mg", 0.7549, 0.3805, 0.7954], ["Hf", 0.9156, 0.6874, 0.7638], ["O", 0.7587, 0.0564, 0.5484], ["Mg", 0.7351, 0.0419, 0.6088], ["Mg", 0.2711, 0.2238, 0.6326], ["Mg", 0.1028, 0.6573, 0.6138], ["O", 0.1252, 0.0996, 0.4617], ["Mg", 0.3083, 0.4836, 0.672], ["Mg", 0.575, 0.5283, 0.6395], ["O", 0.1583, 0.4825, 0.8052], ["O", 0.8066, 0.7648, 0.5002], ["O", 0.6642, 0.6876, 0.6428], ["O", 0.4748, 0.4671, 0.5936], ["Mg", 0.0249, 0.4669, 0.6874], ["O", 0.4509, 0.5947, 0.6769], ["Mg", 0.2989, 0.2444, 0.8355], ["Hf", 0.7011, 0.036, 0.915], ["O", 0.7507, 0.8942, 0.8836], ["Mg", 0.0505, 0.4242, 0.6029], ["Mg", 0.1316, 0.588, 0.5318], ["O", 0.1704, 0.9509, 0.8173], ["O", 0.9615, 0.8412, 0.7301], ["O", 0.8, 0.876, 0.6036], ["Mg", 0.1123, 0.7782, 0.926], ["Mg", 0.9923, 0.7667, 0.5067], ["Mg", 0.3297, 0.6665, 0.9154], ["Mg", 0.444, 0.8836, 0.904], ["O", 0.402, 0.8465, 0.6032], ["O", 0.9318, 0.2826, 0.9524], ["O", 0.6645, 0.9713, 0.7818], ["Mg", 0.4339, 0.8767, 0.5381], ["O", 0.1662, 0.6772, 0.982], ["Mg", 0.2296, 0.8323, 0.5812], ["O", 0.3064, 0.0825, 0.6689], ["Mg", 0.6589, 0.846, 0.8295], ["Mg", 0.9884, 0.4451, 0.818], ["O", 0.7524, 0.4078, 0.8572], ["O", 0.3721, 0.2422, 0.7668], ["Mg", 0.3501, 0.9154, 0.8254], ["Mg", 0.6629, 0.6136, 0.7749], ["O", 0.1098, 0.4589, 0.9536], ["Mg", 0.7984, 0.7926, 0.6613], ["Mg", 0.5821, 0.8243, 0.6093], ["Hf", 0.0914, 0.311, 0.9166], ["O", 0.5993, 0.4514, 0.7661], ["Mg", 0.6372, 0.2804, 0.8625], ["O", 0.9266, 0.0666, 0.8009], ["O", 0.7497, 0.706, 0.7304], ["Hf", 0.1637, 0.0101, 0.8787], ["O", 0.9636, 0.7551, 0.9584], ["Mg", 0.7983, 0.7717, 0.9357], ["O", 0.5682, 0.1403, 0.713], ["O", 0.6436, 0.3671, 0.6527], ["O", 0.496, 0.0478, 0.5054], ["Mg", 0.5059, 0.3008, 0.616], ["Mg", 0.5887, 0.9849, 0.6863], ["O", 0.5065, 0.6833, 0.7588], ["Hf", 0.4376, 0.4079, 0.9066], ["Mg", 0.1572, 0.9986, 0.6757], ["Mg", 0.135, 0.269, 0.5474], ["O", 0.8771, 0.3914, 0.4664], ["O", 0.5792, 0.9991, 0.6257], ["O", 0.3862, 0.8594, 0.4719], ["O", 0.1522, 0.6414, 0.8916], ["O", 0.1235, 0.1828, 0.9784], ["O", 0.992, 0.5774, 0.5738], ["O", 0.7368, 0.5389, 0.5602], ["Mg", 0.3277, 0.5116, 0.5689], ["O", 0.67, 0.6725, 0.9742], ["Hf", 0.0072, 0.2032, 0.7577], ["Mg", 0.9182, 0.1788, 0.8488], ["O", 0.6034, 0.3774, 0.9193], ["Mg", 0.9842, 0.5668, 0.9178], ["O", 0.7765, 0.9447, 0.9638], ["O", 0.0728, 0.3369, 0.7254], ["Mg", 0.7739, 0.8782, 0.7475], ["O", 0.9093, 0.3274, 0.5647], ["Mg", 0.5807, 0.713, 0.6988], ["Mg", 0.7882, 0.363, 0.9176], ["O", 0.1017, 0.0549, 0.735], ["O", 0.8469, 0.5417, 0.7939], ["Mg", 0.7565, 0.8885, 0.5432], ["O", 0.8328, 0.5045, 0.9503], ["O", 0.1532, 0.5191, 0.648], ["O", 0.2417, 0.6598, 0.5742], ["O", 0.7693, 0.1765, 0.8869], ["Mg", 0.3932, 0.129, 0.9124], ["Mg", 0.4058, 0.1981, 0.7044], ["O", 0.0617, 0.155, 0.8842], ["O", 0.1229, 0.2659, 0.611], ["O", 0.2461, 0.7507, 0.7197], ["O", 0.5064, 0.5082, 0.5061], ["O", 0.8407, 0.8135, 0.8021], ["Hf", 0.1989, 0.6313, 0.7645], ["Mg", 0.2169, 0.3587, 0.7611], ["Mg", 0.705, 0.2378, 0.6882], ["Mg", 0.2419, 0.078, 0.7731], ["Mg", 0.988, 0.1639, 0.6087], ["Mg", 0.6601, 0.6617, 0.5263], ["O", 0.1747, 0.8268, 0.644], ["O", 0.1694, 0.7228, 0.4884], ["O", 0.2619, 0.0363, 0.9396], ["O", 0.2712, 0.845, 0.891], ["Mg", 0.3446, 0.7723, 0.6602], ["O", 0.7551, 0.9406, 0.691], ["Mg", 0.4678, 0.6793, 0.8274], ["O", 0.4909, 0.8458, 0.8476], ["Mg", 0.783, 0.3341, 0.6121], ["Mg", 0.1653, 0.7688, 0.8449], ["O", 0.1579, 0.2205, 0.7968]]}, "structure_after_r2scan": {"lattice_angstrom": [[11.361, 0.0, 0.0], [0.0, 11.361, 0.0], [0.0, 0.0, 31.793]], "sites_fractional": [["Ge", 0.0136, 0.999, 0.4365], ["Ge", 0.2225, 0.2111, 0.4511], ["Ge", 0.9726, 0.4895, 0.4439], ["Ge", 0.2562, 0.7592, 0.4476], ["Ge", 0.4682, 0.9733, 0.4522], ["Ge", 0.7734, 0.2709, 0.4422], ["Ge", 0.5264, 0.5229, 0.449], ["Ge", 0.7497, 0.7397, 0.4452], ["Ge", 0.1272, 0.372, 0.4081], ["Ge", 0.3702, 0.1187, 0.4048], ["Ge", 0.1362, 0.8712, 0.3966], ["Ge", 0.3758, 0.6234, 0.4056], ["Ge", 0.6238, 0.3773, 0.4029], ["Ge", 0.8772, 0.1273, 0.3993], ["Ge", 0.6257, 0.8821, 0.4072], ["Ge", 0.8752, 0.6267, 0.3974], ["Ge", 0.0055, 0.2534, 0.3576], ["Ge", 0.254, 0.0023, 0.3549], ["Ge", 0.0033, 0.7501, 0.3553], ["Ge", 0.2507, 0.4978, 0.3601], ["Ge", 0.4984, 0.2474, 0.3593], ["Ge", 0.7475, 0.0012, 0.358], ["Ge", 0.5013, 0.7514, 0.36], ["Ge", 0.7466, 0.4992, 0.356], ["Ge", 0.125, 0.125, 0.3127], ["Ge", 0.375, 0.375, 0.3127], ["Ge", 0.125, 0.625, 0.3127], ["Ge", 0.375, 0.875, 0.3127], ["Ge", 0.625, 0.125, 0.3127], ["Ge", 0.875, 0.375, 0.3127], ["Ge", 0.625, 0.625, 0.3127], ["Ge", 0.875, 0.875, 0.3127], ["Ge", 0.0, 0.0, 0.268], ["Ge", 0.25, 0.25, 0.268], ["Ge", 0.0, 0.5, 0.268], ["Ge", 0.25, 0.75, 0.268], ["Ge", 0.5, 0.0, 0.268], ["Ge", 0.75, 0.25, 0.268], ["Ge", 0.5, 0.5, 0.268], ["Ge", 0.75, 0.75, 0.268], ["Ge", 0.125, 0.375, 0.2233], ["Ge", 0.375, 0.125, 0.2233], ["Ge", 0.125, 0.875, 0.2233], ["Ge", 0.375, 0.625, 0.2233], ["Ge", 0.625, 0.375, 0.2233], ["Ge", 0.875, 0.125, 0.2233], ["Ge", 0.625, 0.875, 0.2233], ["Ge", 0.875, 0.625, 0.2233], ["Ge", 0.0, 0.25, 0.1787], ["Ge", 0.25, 0.0, 0.1787], ["Ge", 0.0, 0.75, 0.1787], ["Ge", 0.25, 0.5, 0.1787], ["Ge", 0.5, 0.25, 0.1787], ["Ge", 0.75, 0.0, 0.1787], ["Ge", 0.5, 0.75, 0.1787], ["Ge", 0.75, 0.5, 0.1787], ["Ge", 0.125, 0.125, 0.134], ["Ge", 0.375, 0.375, 0.134], ["Ge", 0.125, 0.625, 0.134], ["Ge", 0.375, 0.875, 0.134], ["Ge", 0.625, 0.125, 0.134], ["Ge", 0.875, 0.375, 0.134], ["Ge", 0.625, 0.625, 0.134], ["Ge", 0.875, 0.875, 0.134], ["Ge", 0.0012, 0.9984, 0.09], ["Ge", 0.2491, 0.2531, 0.088], ["Ge", 0.0008, 0.4976, 0.0918], ["Ge", 0.2578, 0.7522, 0.0858], ["Ge", 0.4914, 0.0, 0.0894], ["Ge", 0.7451, 0.2565, 0.0879], ["Ge", 0.499, 0.4983, 0.0875], ["Ge", 0.7459, 0.7539, 0.0894], ["Ge", 0.1188, 0.3791, 0.0441], ["Ge", 0.3754, 0.1286, 0.0419], ["Ge", 0.1297, 0.8887, 0.0415], ["Ge", 0.367, 0.6055, 0.0402], ["Ge", 0.6239, 0.3804, 0.0374], ["Ge", 0.8691, 0.1204, 0.0484], ["Ge", 0.6029, 0.8647, 0.045], ["Ge", 0.8752, 0.6212, 0.0495], ["Ge", 0.9889, 0.2429, 0.0038], ["Ge", 0.2182, 0.0498, 0.9937], ["Ge", 0.0218, 0.7273, 0.0088], ["Ge", 0.2113, 0.5045, 0.9877], ["Ge", 0.5187, 0.2254, 0.9934], ["Ge", 0.7222, 0.009, 0.0103], ["Ge", 0.5167, 0.7117, 0.9953], ["Ge", 0.7476, 0.5282, 0.9968], ["O", 0.3624, 0.3024, 0.6653], ["O", 0.2448, 0.3184, 0.8891], ["Mg", 0.7547, 0.5544, 0.8559], ["Mg", 0.6204, 0.1337, 0.5283], ["O", 0.9824, 0.9142, 0.4806], ["O", 0.3788, 0.1507, 0.5914], ["O", 0.6382, 0.1198, 0.9788], ["O", 0.9802, 0.5646, 0.4921], ["O", 0.8601, 0.6501, 0.8897], ["O", 0.047, 0.6959, 0.8004], ["Mg", 0.5193, 0.0503, 0.771], ["O", 0.375, 0.9549, 0.7701], ["Mg", 0.8407, 0.5711, 0.613], ["Mg", 0.5003, 0.2966, 0.7911], ["Mg", 0.8666, 0.0325, 0.682], ["O", 0.8321, 0.1497, 0.7273], ["Mg", 0.8607, 0.1618, 0.5312], ["Mg", 0.0608, 0.7321, 0.6913], ["O", 0.2631, 0.2196, 0.5039], ["O", 0.7328, 0.1995, 0.4876], ["O", 0.0176, 0.1071, 0.5476], ["O", 0.9006, 0.2717, 0.8022], ["Mg", 0.9619, 0.8523, 0.6106], ["Mg", 0.0195, 0.9105, 0.7775], ["O", 0.453, 0.2846, 0.8538], ["O", 0.1663, 0.4118, 0.5494], ["O", 0.9976, 0.9966, 0.6443], ["O", 0.0015, 0.3961, 0.8795], ["Mg", 0.8875, 0.7954, 0.8579], ["O", 0.4459, 0.7435, 0.9477], ["Mg", 0.0928, 0.9673, 0.528], ["Mg", 0.3442, 0.0979, 0.5356], ["O", 0.0306, 0.5814, 0.7274], ["O", 0.285, 0.473, 0.7386], ["O", 0.9395, 0.6996, 0.6452], ["O", 0.8024, 0.1473, 0.6381], ["Mg", 0.3971, 0.9958, 0.6215], ["Mg", 0.583, 0.4139, 0.5504], ["O", 0.2881, 0.7033, 0.8066], ["O", 0.6277, 0.6406, 0.8327], ["O", 0.3821, 0.5347, 0.8714], ["O", 0.0314, 0.8586, 0.8829], ["O", 0.2649, 0.9467, 0.5427], ["Mg", 0.4525, 0.506, 0.736], ["Mg", 0.7561, 0.0869, 0.7806], ["O", 0.583, 0.7876, 0.5451], ["O", 0.4135, 0.2391, 0.9517], ["Mg", 0.384, 0.7944, 0.7451], ["O", 0.4683, 0.8254, 0.6912], ["Mg", 0.8771, 0.4605, 0.5344], ["O", 0.6383, 0.1991, 0.8026], ["O", 0.6183, 0.2578, 0.5691], ["O", 0.8909, 0.4235, 0.6427], ["O", 0.0454, 0.8206, 0.5586], ["O", 0.333, 0.4976, 0.9518], ["O", 0.5213, 0.0092, 0.9122], ["Mg", 0.204, 0.4821, 0.8627], ["O", 0.64, 0.6323, 0.4592], ["O", 0.3114, 0.0604, 0.8591], ["Mg", 0.7439, 0.3557, 0.7966], ["Hf", 0.9011, 0.6618, 0.7636], ["O", 0.7477, 0.0358, 0.5472], ["Mg", 0.7218, 0.0197, 0.6077], ["Mg", 0.2579, 0.2002, 0.6332], ["Mg", 0.0895, 0.6342, 0.6143], ["O", 0.1136, 0.1008, 0.4602], ["Mg", 0.2947, 0.4587, 0.6743], ["Mg", 0.5604, 0.5036, 0.6393], ["O", 0.1456, 0.4596, 0.8057], ["O", 0.7998, 0.7541, 0.4982], ["O", 0.6508, 0.6629, 0.6422], ["O", 0.4602, 0.4451, 0.5925], ["Mg", 0.0129, 0.4422, 0.687], ["O", 0.4385, 0.5685, 0.6776], ["Mg", 0.2888, 0.2197, 0.8355], ["Hf", 0.6916, 0.0129, 0.9152], ["O", 0.7396, 0.8699, 0.8847], ["Mg", 0.0345, 0.4005, 0.6019], ["Mg", 0.1197, 0.5689, 0.5318], ["O", 0.1618, 0.9274, 0.8177], ["O", 0.9474, 0.8168, 0.7308], ["O", 0.786, 0.8533, 0.6031], ["Mg", 0.1025, 0.7582, 0.9264], ["Mg", 0.9839, 0.7523, 0.5047], ["Mg", 0.3198, 0.6464, 0.9153], ["Mg", 0.434, 0.8628, 0.9043], ["O", 0.3892, 0.824, 0.6025], ["O", 0.9238, 0.2649, 0.9536], ["O", 0.6527, 0.9469, 0.7822], ["Mg", 0.422, 0.8544, 0.5373], ["O", 0.1534, 0.6587, 0.9832], ["Mg", 0.2177, 0.811, 0.5813], ["O", 0.2939, 0.0583, 0.669], ["Mg", 0.6473, 0.8192, 0.8297], ["Mg", 0.9768, 0.4195, 0.8181], ["O", 0.7434, 0.3845, 0.859], ["O", 0.3618, 0.2157, 0.7678], ["Mg", 0.3393, 0.8887, 0.8249], ["Mg", 0.6507, 0.5891, 0.7756], ["O", 0.1, 0.4382, 0.9542], ["Mg", 0.7843, 0.7681, 0.6612], ["Mg", 0.57, 0.8002, 0.6085], ["Hf", 0.0833, 0.2882, 0.917], ["O", 0.5861, 0.427, 0.7671], ["Mg", 0.6284, 0.2562, 0.8637], ["O", 0.9161, 0.0391, 0.8015], ["O", 0.737, 0.6803, 0.7301], ["Hf", 0.1542, 0.9868, 0.8787], ["O", 0.9544, 0.7455, 0.9595], ["Mg", 0.7908, 0.7529, 0.936], ["O", 0.5559, 0.1157, 0.7128], ["O", 0.6305, 0.3424, 0.6517], ["O", 0.4885, 0.0337, 0.504], ["Mg", 0.4923, 0.2778, 0.6148], ["Mg", 0.5761, 0.9604, 0.6857], ["O", 0.4949, 0.6597, 0.7591], ["Hf", 0.4271, 0.3874, 0.907], ["Mg", 0.1445, 0.9738, 0.6757], ["Mg", 0.1265, 0.2467, 0.5474], ["O", 0.8691, 0.3827, 0.4651], ["O", 0.5666, 0.9759, 0.625], ["O", 0.381, 0.8466, 0.4702], ["O", 0.1403, 0.6192, 0.8926], ["O", 0.1187, 0.1702, 0.98], ["O", 0.9793, 0.5555, 0.5739], ["O", 0.7244, 0.5198, 0.5589], ["Mg", 0.3039, 0.4869, 0.5751], ["O", 0.6635, 0.6569, 0.9764], ["Hf", 0.9958, 0.1775, 0.7577], ["Mg", 0.9089, 0.1522, 0.8493], ["O", 0.5928, 0.3551, 0.9219], ["Mg", 0.977, 0.5428, 0.9177], ["O", 0.7698, 0.9302, 0.9647], ["O", 0.0607, 0.3125, 0.7257], ["Mg", 0.7618, 0.8536, 0.7477], ["O", 0.8959, 0.3073, 0.5637], ["Mg", 0.5686, 0.6875, 0.6987], ["Mg", 0.7759, 0.3433, 0.9198], ["O", 0.0914, 0.0299, 0.7351], ["O", 0.8347, 0.516, 0.7944], ["Mg", 0.7426, 0.8669, 0.5428], ["O", 0.8251, 0.4853, 0.9525], ["O", 0.1435, 0.4948, 0.6474], ["O", 0.2271, 0.6392, 0.5745], ["O", 0.7603, 0.152, 0.8876], ["Mg", 0.3843, 0.1096, 0.9124], ["Mg", 0.3941, 0.1748, 0.7046], ["O", 0.0521, 0.1323, 0.8855], ["O", 0.1101, 0.2438, 0.6113], ["O", 0.2342, 0.7253, 0.7198], ["O", 0.5119, 0.4985, 0.5028], ["O", 0.8209, 0.7822, 0.8028], ["Hf", 0.185, 0.6084, 0.765], ["Mg", 0.2032, 0.3351, 0.7621], ["Mg", 0.6922, 0.214, 0.6878], ["Mg", 0.2322, 0.054, 0.7729], ["Mg", 0.977, 0.1396, 0.609], ["Mg", 0.6437, 0.6386, 0.5237], ["O", 0.1616, 0.8029, 0.644], ["O", 0.1644, 0.7062, 0.4865], ["O", 0.2523, 0.019, 0.9406], ["O", 0.2596, 0.8227, 0.8932], ["Mg", 0.332, 0.7483, 0.6599], ["O", 0.7416, 0.9153, 0.691], ["Mg", 0.4553, 0.6543, 0.8276], ["O", 0.4791, 0.8209, 0.8483], ["Mg", 0.7704, 0.3111, 0.6114], ["Mg", 0.1519, 0.7457, 0.8453], ["O", 0.1465, 0.1959, 0.7974]]}, "definitions": "The barrier for holes is the channel's valence edge less the insulator's, and that for electrons is the insulator's conduction edge less the channel's. By our own rule, the glass's valence edge passes over one filled level for every 20 anions, which in oxides usually puts it 0.2 to 0.7 eV under the highest, and with nitrogen can put it further. Its conduction edge passes over up to as many empty levels that are spread over fewer than ten atoms.", "run_times": ["r²SCAN and HSE06 on the channel's crystal in our DFT code (8 atoms): 44 s on 16 vCPUs (Intel Xeon).", "melt, quench and vibrations of the glass with PET-MAD, 6 runs (126 atoms): 3,063 to 3,180 s each on 4 vCPUs (AMD EPYC).", "r²SCAN relaxation of the glass in our DFT code, 6 runs (126 atoms): 109 to 370 s each on 16 vCPUs (AMD EPYC, Intel Xeon).", "levels of the glass in our DFT code, once with HSE06 and twice with dielectric-dependent PBE0, 6 runs (126 atoms): 371 to 721 s each on 16 vCPUs (AMD EPYC).", "melt and quench of the insulator on the channel with PET-MAD, 10 runs (257 atoms): 1,273 to 5,210 s each on 16 vCPUs (AMD EPYC).", "r²SCAN relaxation of the stack in our DFT code, 10 runs (257 atoms): 260 to 1,007 s each on 16 vCPUs (AMD EPYC, Intel Xeon)."]}